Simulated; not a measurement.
{"formula": "EuYbH2I2", "space_group": "P4mm", "property": "magnetic ordering temperature, exchange couplings and magnons", "method": {"name": "r²SCAN+U (U = 5.4 eV on Eu) linear response, with a classical Monte Carlo", "program": "The DFT code and UppASD 6.0.2", "known_error": "It gave 0.5 to 2.9 times the measured one, and came within a quarter for none."}, "notes": ["These values belong to the calculated collinear order, which may well not be the real one, and another order would have others.", "The spins are turned slightly, with all the electrons free to relax, and the energy is mapped on E = −Σ J e·e over pairs of unit vectors, so a positive J favours parallel spins.", "The model leaves out anisotropy, which can hold a collinear order against a small gain.", "The Curie–Weiss temperature is much rougher than an ordering temperature, and can have the wrong sign where couplings compete.", "A coupling's neighbours are the number of such pairs that an atom of its first site has, on average.", "With the same couplings, quantum spins S would have mean-field and Curie–Weiss temperatures (S + 1)/S times as large as these classical ones.", "The model leaves out the spins' dipolar energy, which matters where they order at a few kelvin.", "With a U the couplings and magnons may still be too strong. Classical spins order too low, which can hide that in the temperature.", "The values leave out spin–orbit coupling.", "The remaining notes are on the crystal's structure and ground state.", "r²SCAN can make the volume of a compound of divalent Eu 5% too small. r²SCAN binds trivalent Yb too weakly, by about 0.6 eV for each Yb atom beyond its usual error, and divalent YbCl₂ by 0.4, in our tests against measurement.", "r²SCAN puts europium's and ytterbium's filled 4f states too high, so the real gap may be much wider than r²SCAN's.", "With spin–orbit coupling a gap in r²SCAN+rVV10 is usually too narrow, so it needn't be nearer the real one than the gap without.", "r²SCAN+rVV10 can choose the wrong magnetic order, or give one to a crystal that really has none."], "caution": "Some of these results are doubtful; see the notes after them.", "values": {"curie_temperature_K": null, "mean_field_temperature_K": null, "curie_weiss_temperature_K": -0.43, "model_keeps_the_order": false, "magnon_bandwidth_meV": null, "mean_spins_with_what_they_induce_μB": {"Eu": 7.0}, "chief_couplings": [{"pair": "Eu–Eu", "distance_Å": 4.05, "neighbours": 4, "J_meV": -0.1}, {"pair": "Eu–Eu", "distance_Å": 5.73, "neighbours": 4, "J_meV": 0.08}, {"pair": "Eu–Eu", "distance_Å": 8.1, "neighbours": 4, "J_meV": -0.02}]}, "structure": {"cell": {"a": 4.051, "c": 8.679}, "sites": [["Eu", "1a", 0, 0, 0], ["Yb", "1b", 0.5, 0.5, 0.2841], ["H", "2c", 0.5, 0, 0.1496], ["I", "1a", 0, 0, 0.4588], ["I", "1b", 0.5, 0.5, 0.8149]], "relaxed_in": "r²SCAN+rVV10", "starting_structure": "a calculated one from the Open Quantum Materials Database"}, "ground_state": {"method": "r²SCAN+rVV10", "program": "dft", "energy_above_hull_meV_per_atom": 12, "magnetic_order": "ferromagnetic", "kind_of_order_is_decided_in_this_method": false}, "notes_on_the_results": {"notes": ["Europium's couplings are weak, so they can be sensitive to the PAW data, to the U, and to the orbitals on which that acts, which here are orthogonalised pseudo-atomic ones.", "In this calculation it is an insulator, with a gap of 0.24 eV. That is judged on a k-mesh, between whose points so narrow a gap may close.", "All of one atom's couplings add up to: Eu −0.11 meV. The model fades them out between 7 and 14 Å, and each sum is of the faded ones, though the chief couplings are given whole. Couplings that aren't listed change these sums markedly.", "Cooled in UppASD, the model ends in another collinear order, 0.39 meV per spin below this order. In that state the Eu–Eu pairs at 4.05 Å that are parallel in this order have a mean cosine of −1.00, and the Eu–Eu pairs at 9.58 Å that are parallel in this order have a mean cosine of −1.00.", "In a classical Monte Carlo (UppASD) the cooled state orders at 1.6 K, against 2.6 K in mean field. Since that state isn't the collinear order that was calculated, neither of its temperatures is given as a value. Couplings from small turns may not hold so far from the calculated order, so they suggest only that turning some spins would lower it.", "The response is on a k-mesh of 216 points, with a smearing of 0.05 eV.", "The remaining notes are on the crystal's structure and ground state.", "The magnetic order is undecided, since the lowest states are too close to rank with confidence.", "The gap depends on the order: in r²SCAN+rVV10 and on the same k-points, another state, with opposed spins and no net moment, has a gap that is 0.07 eV wider."]}, "run_times": {"this_property": ["r²SCAN+U single point (6 atoms, 100 k-points, spin-polarised, light settings): 35 s on 4 vCPUs (Intel Xeon).", "r²SCAN+U single point with exchange couplings (6 atoms, 216 k-points, spin-polarised): 12 min on 4 vCPUs (Intel Xeon).", "UppASD, classical Heisenberg Monte Carlo temperature scan with the model's ground state (1 spin and 39 couplings per cell, supercells of some thousands of spins): 1.7 min on 2 vCPUs (AMD EPYC).", "Together these used 53 vCPU-minutes."]}}